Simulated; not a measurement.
{"formula": "GaSb", "space_group": "P6_3mc", "property": "dielectric response", "method": {"name": "r²SCAN perturbation theory for the field, and r²SCAN+rVV10 finite displacements for the vibrations, at 0 K", "program": "dft", "known_error": "In our tests against measurements, in r²SCAN, electronic permittivities of main-group and closed-shell compounds were typically 4% too high (65 crystals), and static ones under 20 were 4% off (85, mostly measured at room temperature)."}, "notes": ["In our tests on crystals that have gaps under 1.5 eV and no Pb or Bi, the electronic permittivity was up to 40% off.", "The indices and the reflectance, at normal incidence, hold well below the gap and above the vibrations, and the polarisability is by Clausius and Mossotti's relation. A single permittivity is a mean over directions, and the single index and the reflectance follow from the mean electronic permittivity. The principal indices are listed lowest first, and the birefringence is their spread.", "Tensors have x along a and y in the plane of a and b, and a Born tensor is that of the atom at its site's listed position, with a row for each direction of the field.", "The listed frequencies are harmonic, at Γ and transverse, with each degenerate set given once. Stability away from Γ wasn't calculated.", "The static permittivity is for a cell that keeps its shape, so it leaves out any part from a piezoelectric strain.", "The remaining notes are on the crystal's structure and ground state.", "The ground state's two gaps alone don't show whether spin–orbit coupling has inverted the bands.", "With spin–orbit coupling a gap in r²SCAN+rVV10 is usually too narrow, unless the bands are inverted, so it needn't be nearer the real one than the gap without."], "caution": "Some of these results are doubtful; see the notes after them.", "values": {"static_permittivity": 15.0, "electronic_permittivity": 13.9, "ionic_permittivity": 1.02, "refractive_index": 3.73, "principal_refractive_indices": [3.719, 3.719, 3.768], "birefringence": 0.049, "reflectance_below_the_gap": 0.334, "electronic_polarisability_Å3_per_formula_unit": 11.0, "static_permittivity_tensor": [[14.8, 0, 0], [0, 14.8, 0], [0, 0, 15.3]], "electronic_permittivity_tensor": [[13.8, 0, 0], [0, 13.8, 0], [0, 0, 14.2]], "born_charges_e": [{"site": "Ga", "mean": 1.64, "tensor": [[1.6, 0, 0], [0, 1.6, 0], [0, 0, 1.73]]}, {"site": "Sb", "mean": -1.64, "tensor": [[-1.6, 0, 0], [0, -1.6, 0], [0, 0, -1.73]]}], "infrared_active_frequencies_cm-1": [226, 227], "permittivity_that_each_adds": [0.38, 0.64], "other_optical_frequencies_cm-1": [40, 158, 204, 217], "highest_polar_longitudinal_frequency_cm-1": 235}, "measured": ["Measured on GaSb (F-43m): electronic permittivity 14.5 (single crystal, low-frequency limit of interband (electronic) response).", "Measured on GaSb (F-43m): electronic permittivity 14.44.", "Measured on GaSb (F-43m): highest zone-centre phonon 226 cm⁻¹ (by Raman scattering, on a bulk sample).", "Measured on GaSb (zinc blende, F-43m): highest zone-centre phonon 225.6 cm⁻¹ (Raman scattering).", "Measured on GaSb (F-43m): refractive index 3.8 (at 10600 nm, 298 K).", "Measured on GaSb (F-43m): refractive index 3.9.", "Measured on GaSb (F-43m): refractive index 3.843 (at 10000 nm, 300 K, reflectance and transmission).", "Measured on GaSb (phase not stated): static permittivity 15.69 (single crystal, 298 K, at 1 MHz).", "Measured on GaSb (F-43m): static permittivity 15.69 (table mostly at 300 K).", "Measured on GaSb (phase not stated): zone-centre LO phonon 29.8 meV (single crystal, 4 K, optical reflectivity).", "Measured on GaSb (zincblende, F-43m): zone-centre LO phonon 243 cm⁻¹.", "Measured on GaSb (F-43m): zone-centre LO phonon 240.3 cm⁻¹."], "structure": {"cell": {"a": 4.301, "c": 7.094}, "sites": [["Ga", "2b", "1/3", "2/3", 0], ["Sb", "2b", "1/3", "2/3", 0.3737]], "relaxed_in": "r²SCAN+rVV10", "starting_structure": "a calculated one from the Materials Project"}, "ground_state": {"method": "r²SCAN+rVV10", "program": "dft", "energy_above_hull_meV_per_atom": 12, "magnetic_order": "none"}, "notes_on_the_results": {"notes": ["The least direct gap is only 0.42 eV in r²SCAN+rVV10, whose gaps are usually too narrow, so the electronic permittivity and the figures that grow with it may be too large. In our tests r²SCAN's ε∞ was 7% above measurement in GaAs, but 29% in Cu₂O, whose band edge has d states.", "Of the 1.02 that the ions add to the mean permittivity, 0.64 comes from the vibration at 227 cm⁻¹ (kinetic energy 64% Ga and 36% Sb) and 0.38 from that at 226 cm⁻¹ (64% Ga and 36% Sb). The polar vibrations' mean frequency, weighted by what each adds and taken over inverse squares, is 227 cm⁻¹.", "The lowest optical vibration's kinetic energy is 62% Sb and 38% Ga, and the highest one's 64% Ga and 36% Sb.", "Spin–orbit coupling more than halves the gap in r²SCAN+rVV10, so these values, which leave it out, may be far off.", "The remaining notes are on the crystal's structure and ground state.", "The crystal lies 12 meV per atom above another structure of this formula, one from the Materials Project in space group F-43m.", "In r²SCAN+rVV10, a gap as narrow as this crystal's is often half the real one, or less."]}, "run_times": {"this_property": ["r²SCAN+rVV10 finite-difference Γ-point phonons with their ground state (4 atoms, 486 k-points): 21 s on 16 vCPUs (AMD EPYC).", "r²SCAN DFPT permittivity and Born charges with their ground state (4 atoms, 486 k-points, 1,568-point k-mesh for the density and further k-points of its own for the field's response): 4.0 min on 4 vCPUs (AMD EPYC).", "Together these used 22 vCPU-minutes."]}}